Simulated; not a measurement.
{"series": "S on N in InN", "what_changes": "the dopant's concentration, and with it the shape of its ordered array", "about": "These values are gathered from the members' own records, and the series may have further members that aren't given here. A pair of members is compared in the methods that have both. The methods disagree on it if two put it in opposite orders, each by more than any stated margin, and it's otherwise too close to tell if one is within that margin. Signs are counted likewise. A percentage is null where the mean size is within the margin. Agreement between methods doesn't show that they're right.", "quantities": [{"quantity": "free electrons for each dopant, with holes negative", "methods_and_checks": ["Plane-wave PAW calculations in VASP 6.6.1 (our patched build) of ordered supercells with the undoped lattice, on r²SCAN's structures (with rVV10 in a layered host), with no spin–orbit coupling. Our own script unfolds their bands onto the host's."], "members": [{"member": "1.39% of the N sites (4.5×10²⁰ cm⁻³)", "note": "In r²SCAN a band edge isn't well defined.", "r²SCAN": 1.0, "TASK": 1.0, "LAK": 1.0}, {"member": "2.78% of the N sites (8.9×10²⁰ cm⁻³)", "note": "In r²SCAN a band edge isn't well defined.", "HSE06": 1.0, "r²SCAN": 1.0, "TASK": 1.0, "LAK": 1.0}, {"member": "6.25% of the N sites (2.0×10²¹ cm⁻³)", "note": "In r²SCAN a band edge isn't well defined.", "HSE06": 1.0, "r²SCAN": 1.0, "TASK": 1.0, "LAK": 1.0}], "agreement": {"margin": 0.15, "all methods": {"on_each_member's_sign": {"agree": 3, "disagree": 0}, "on_each_pair's_order": {"agree": 0, "disagree": 0, "too_close_to_tell": 3}}, "TASK against r²SCAN": {"on_each_member's_sign": {"agree": 3, "disagree": 0}, "on_each_pair's_order": {"agree": 0, "disagree": 0, "too_close_to_tell": 3}, "mean_difference": 0.0, "mean_absolute_difference_as_percent_of_the_mean_size": 0.0, "mean_absolute_difference_in_changes_between_members_as_percent_of_their_mean_size": null}, "LAK against r²SCAN": {"on_each_member's_sign": {"agree": 3, "disagree": 0}, "on_each_pair's_order": {"agree": 0, "disagree": 0, "too_close_to_tell": 3}, "mean_difference": 0.0, "mean_absolute_difference_as_percent_of_the_mean_size": 0.0, "mean_absolute_difference_in_changes_between_members_as_percent_of_their_mean_size": null}, "HSE06 against r²SCAN": {"on_each_member's_sign": {"agree": 2, "disagree": 0}, "on_each_pair's_order": {"agree": 0, "disagree": 0, "too_close_to_tell": 1}, "mean_difference": 0.0, "mean_absolute_difference_as_percent_of_the_mean_size": 0.0, "mean_absolute_difference_in_changes_between_members_as_percent_of_their_mean_size": null}}}, {"quantity": "the change in the gap between the host's band edges, at the undoped lattice, in eV", "methods_and_checks": ["Plane-wave PAW calculations in VASP 6.6.1 (our patched build) of ordered supercells with the undoped lattice, on r²SCAN's structures (with rVV10 in a layered host), with no spin–orbit coupling. Our own script unfolds their bands onto the host's. None of these functionals has the carriers' dynamical screening, which narrows a real doped crystal's gap, and only the hybrid has part of their exchange. The gap's narrowing by carriers missed our check: for Si in β-Ga₂O₃ and Zn in GaAs, HSE06 gave only about 12% of that inferred from measurements, and the meta-GGAs about 5%. For 11 isovalent dopants in tetrahedral hosts and In₂O₃, HSE06's change of gap, with the lattice free, always had the measured sign, and a median error of 0.02 eV, or 18% (15 to 34% in the meta-GGAs). It missed our check on the differences between one host's dopants. The array's shape matters. For 147 dopants in two shapes of cell, scaled to one concentration, r²SCAN's change of gap differed by a median of 0.012 eV (28% of it), and for one in ten by over 0.04 eV, or more than its own size. The edges are the host's own, at Γ and at Γ, and each is the mean of any states that the dopant splits, at one k-point of the cell. Its own states, a split-off one or another valley may lie further into the gap."], "members": [{"member": "1.39% of the N sites (4.5×10²⁰ cm⁻³)", "note": "In r²SCAN a band edge isn't well defined.", "TASK": 0.01, "LAK": 0.021}, {"member": "2.78% of the N sites (8.9×10²⁰ cm⁻³)", "note": "In r²SCAN a band edge isn't well defined.", "HSE06": -0.03, "TASK": 0.014, "LAK": 0.036}, {"member": "6.25% of the N sites (2.0×10²¹ cm⁻³)", "note": "In r²SCAN a band edge isn't well defined.", "HSE06": -0.086, "TASK": -0.009, "LAK": 0.042}], "agreement": {"margin": 0.01, "all methods": {"on_each_member's_sign": {"agree": 0, "disagree": 2, "too_close_to_tell": 1}, "on_each_pair's_order": {"agree": 0, "disagree": 1, "too_close_to_tell": 2}}, "LAK against TASK": {"on_each_member's_sign": {"agree": 1, "disagree": 0, "too_close_to_tell": 2}, "on_each_pair's_order": {"agree": 0, "disagree": 1, "too_close_to_tell": 2}, "mean_difference": 0.028, "mean_absolute_difference_as_percent_of_the_mean_size": 254.5, "mean_absolute_difference_in_changes_between_members_as_percent_of_their_mean_size": 173.9}, "HSE06 against TASK": {"on_each_member's_sign": {"agree": 0, "disagree": 1, "too_close_to_tell": 1}, "on_each_pair's_order": {"agree": 1, "disagree": 0}, "mean_difference": -0.0605, "mean_absolute_difference_as_percent_of_the_mean_size": 526.1, "mean_absolute_difference_in_changes_between_members_as_percent_of_their_mean_size": 143.5}}}, {"quantity": "the Fermi level's depth into the conduction band, in eV", "methods_and_checks": ["Plane-wave PAW calculations in VASP 6.6.1 (our patched build) of ordered supercells with the undoped lattice, on r²SCAN's structures (with rVV10 in a layered host), with no spin–orbit coupling. Our own script unfolds their bands onto the host's. The rise of the absorption edge, or of the Fermi level over the valence edge, missed our check: for 10 donors in oxides and GaN, HSE06's was always above the measured one, by a median of 0.24 eV, or 82%, and the meta-GGAs' by 0.23 to 0.29 eV. It had the right order in 39 of the 41 pairs of one lab's samples that differ by over 0.05 eV. Between two shapes of cell, for 120 donors and acceptors in r²SCAN, the dopant's effect on the Fermi level differed by a median of 0.006 eV (2% of its depth), and for one in ten by over 0.04 eV (9%). Its effect on the mass differed by under 4% of the mass for nine in ten."], "members": [{"member": "1.39% of the N sites (4.5×10²⁰ cm⁻³)", "note": "In r²SCAN a band edge isn't well defined.", "TASK": 1.167, "LAK": 1.168}, {"member": "2.78% of the N sites (8.9×10²⁰ cm⁻³)", "note": "In r²SCAN a band edge isn't well defined.", "HSE06": 1.572, "TASK": 1.519, "LAK": 1.499}, {"member": "6.25% of the N sites (2.0×10²¹ cm⁻³)", "note": "In r²SCAN a band edge isn't well defined.", "HSE06": 2.106, "TASK": 2.016, "LAK": 1.964}], "agreement": {"margin": 0.03, "all methods": {"on_each_member's_sign": {"agree": 3, "disagree": 0}, "on_each_pair's_order": {"agree": 3, "disagree": 0}}, "LAK against TASK": {"on_each_member's_sign": {"agree": 3, "disagree": 0}, "on_each_pair's_order": {"agree": 3, "disagree": 0}, "mean_difference": -0.0237, "mean_absolute_difference_as_percent_of_the_mean_size": 1.6, "mean_absolute_difference_in_changes_between_members_as_percent_of_their_mean_size": 6.2}, "HSE06 against TASK": {"on_each_member's_sign": {"agree": 2, "disagree": 0}, "on_each_pair's_order": {"agree": 1, "disagree": 0}, "mean_difference": 0.0715, "mean_absolute_difference_as_percent_of_the_mean_size": 4.0, "mean_absolute_difference_in_changes_between_members_as_percent_of_their_mean_size": 7.4}}}, {"quantity": "the electrons' optical mass, in free electron masses", "methods_and_checks": ["Plane-wave PAW calculations in VASP 6.6.1 (our patched build) of ordered supercells with the undoped lattice, on r²SCAN's structures (with rVV10 in a layered host), with no spin–orbit coupling. Our own script unfolds their bands onto the host's. The masses missed our check against measured plasma energies: for 10 pairs of host and dopant, HSE06's median error was 32%, and the meta-GGAs' 19 to 34%. In HSE06, Mo in In₂O₃ got no mass, and counts as a miss. P in Ge was within 1%, Sn in In₂O₃ about 10% too light, C in GaAs 45% too heavy, and Nb in SrTiO₃ 65% too light. Two labs' masses for Al in ZnO themselves differ by a factor of 1.8. Between two shapes of cell, for 120 donors and acceptors in r²SCAN, the dopant's effect on the Fermi level differed by a median of 0.006 eV (2% of its depth), and for one in ten by over 0.04 eV (9%). Its effect on the mass differed by under 4% of the mass for nine in ten."], "members": [{"member": "1.39% of the N sites (4.5×10²⁰ cm⁻³)", "note": "In r²SCAN a band edge isn't well defined.", "r²SCAN": 0.333, "TASK": 0.308, "LAK": 0.325}, {"member": "2.78% of the N sites (8.9×10²⁰ cm⁻³)", "note": "In r²SCAN a band edge isn't well defined.", "HSE06": 0.38, "r²SCAN": 0.425, "TASK": 0.39, "LAK": 0.413}, {"member": "6.25% of the N sites (2.0×10²¹ cm⁻³)", "note": "In r²SCAN a band edge isn't well defined.", "HSE06": 0.515, "r²SCAN": 0.577, "TASK": 0.528, "LAK": 0.559}], "agreement": {"margin": 0.04, "all methods": {"on_each_member's_sign": {"agree": 3, "disagree": 0}, "on_each_pair's_order": {"agree": 3, "disagree": 0}}, "TASK against r²SCAN": {"on_each_member's_sign": {"agree": 3, "disagree": 0}, "on_each_pair's_order": {"agree": 3, "disagree": 0}, "mean_difference": -0.0363, "mean_absolute_difference_as_percent_of_the_mean_size": 8.2, "mean_absolute_difference_in_changes_between_members_as_percent_of_their_mean_size": 9.8}, "LAK against r²SCAN": {"on_each_member's_sign": {"agree": 3, "disagree": 0}, "on_each_pair's_order": {"agree": 3, "disagree": 0}, "mean_difference": -0.0127, "mean_absolute_difference_as_percent_of_the_mean_size": 2.8, "mean_absolute_difference_in_changes_between_members_as_percent_of_their_mean_size": 4.1}, "HSE06 against r²SCAN": {"on_each_member's_sign": {"agree": 2, "disagree": 0}, "on_each_pair's_order": {"agree": 1, "disagree": 0}, "mean_difference": -0.0535, "mean_absolute_difference_as_percent_of_the_mean_size": 10.7, "mean_absolute_difference_in_changes_between_members_as_percent_of_their_mean_size": 11.2}}}, {"quantity": "the electrons' optical mass over that of the undoped host's rigid bands with as many, less one, in %", "methods_and_checks": ["Plane-wave PAW calculations in VASP 6.6.1 (our patched build) of ordered supercells with the undoped lattice, on r²SCAN's structures (with rVV10 in a layered host), with no spin–orbit coupling. Our own script unfolds their bands onto the host's. Between two shapes of cell, for 120 donors and acceptors in r²SCAN, the dopant's effect on the Fermi level differed by a median of 0.006 eV (2% of its depth), and for one in ten by over 0.04 eV (9%). Its effect on the mass differed by under 4% of the mass for nine in ten."], "members": [{"member": "1.39% of the N sites (4.5×10²⁰ cm⁻³)", "note": "In r²SCAN a band edge isn't well defined.", "r²SCAN": 0.0, "TASK": 0.0, "LAK": 0.0}, {"member": "2.78% of the N sites (8.9×10²⁰ cm⁻³)", "note": "In r²SCAN a band edge isn't well defined.", "HSE06": -1.0, "r²SCAN": 0.0, "TASK": 0.0, "LAK": 0.0}, {"member": "6.25% of the N sites (2.0×10²¹ cm⁻³)", "note": "In r²SCAN a band edge isn't well defined.", "HSE06": -1.0, "r²SCAN": 0.0, "TASK": 1.0, "LAK": 1.0}], "agreement": {"margin": 8.0, "all methods": {"on_each_member's_sign": {"agree": 0, "disagree": 0, "too_close_to_tell": 3}, "on_each_pair's_order": {"agree": 0, "disagree": 0, "too_close_to_tell": 3}}, "TASK against r²SCAN": {"on_each_member's_sign": {"agree": 0, "disagree": 0, "too_close_to_tell": 3}, "on_each_pair's_order": {"agree": 0, "disagree": 0, "too_close_to_tell": 3}, "mean_difference": 0.333, "mean_absolute_difference_as_percent_of_the_mean_size": null, "mean_absolute_difference_in_changes_between_members_as_percent_of_their_mean_size": null}, "LAK against r²SCAN": {"on_each_member's_sign": {"agree": 0, "disagree": 0, "too_close_to_tell": 3}, "on_each_pair's_order": {"agree": 0, "disagree": 0, "too_close_to_tell": 3}, "mean_difference": 0.333, "mean_absolute_difference_as_percent_of_the_mean_size": null, "mean_absolute_difference_in_changes_between_members_as_percent_of_their_mean_size": null}, "HSE06 against r²SCAN": {"on_each_member's_sign": {"agree": 0, "disagree": 0, "too_close_to_tell": 2}, "on_each_pair's_order": {"agree": 0, "disagree": 0, "too_close_to_tell": 1}, "mean_difference": -1.0, "mean_absolute_difference_as_percent_of_the_mean_size": null, "mean_absolute_difference_in_changes_between_members_as_percent_of_their_mean_size": null}}}, {"quantity": "the rise of the vertical absorption edge with electrons, at the undoped lattice, in eV", "methods_and_checks": ["Plane-wave PAW calculations in VASP 6.6.1 (our patched build) of ordered supercells with the undoped lattice, on r²SCAN's structures (with rVV10 in a layered host), with no spin–orbit coupling. Our own script unfolds their bands onto the host's. None of these functionals has the carriers' dynamical screening, which narrows a real doped crystal's gap, and only the hybrid has part of their exchange. The rise of the absorption edge, or of the Fermi level over the valence edge, missed our check: for 10 donors in oxides and GaN, HSE06's was always above the measured one, by a median of 0.24 eV, or 82%, and the meta-GGAs' by 0.23 to 0.29 eV. It had the right order in 39 of the 41 pairs of one lab's samples that differ by over 0.05 eV."], "members": [{"member": "1.39% of the N sites (4.5×10²⁰ cm⁻³)", "note": "In r²SCAN a band edge isn't well defined.", "r²SCAN": 1.363, "TASK": 1.279, "LAK": 1.286}, {"member": "2.78% of the N sites (8.9×10²⁰ cm⁻³)", "note": "In r²SCAN a band edge isn't well defined.", "HSE06": 1.709, "r²SCAN": 1.752, "TASK": 1.693, "LAK": 1.687}, {"member": "6.25% of the N sites (2.0×10²¹ cm⁻³)", "note": "In r²SCAN a band edge isn't well defined.", "HSE06": 2.304, "r²SCAN": 2.321, "TASK": 2.28, "LAK": 2.266}], "agreement": {"margin": 0.03, "all methods": {"on_each_member's_sign": {"agree": 3, "disagree": 0}, "on_each_pair's_order": {"agree": 3, "disagree": 0}}, "TASK against r²SCAN": {"on_each_member's_sign": {"agree": 3, "disagree": 0}, "on_each_pair's_order": {"agree": 3, "disagree": 0}, "mean_difference": -0.0613, "mean_absolute_difference_as_percent_of_the_mean_size": 3.4, "mean_absolute_difference_in_changes_between_members_as_percent_of_their_mean_size": 4.5}, "LAK against r²SCAN": {"on_each_member's_sign": {"agree": 3, "disagree": 0}, "on_each_pair's_order": {"agree": 3, "disagree": 0}, "mean_difference": -0.0657, "mean_absolute_difference_as_percent_of_the_mean_size": 3.6, "mean_absolute_difference_in_changes_between_members_as_percent_of_their_mean_size": 2.3}, "HSE06 against r²SCAN": {"on_each_member's_sign": {"agree": 2, "disagree": 0}, "on_each_pair's_order": {"agree": 1, "disagree": 0}, "mean_difference": -0.03, "mean_absolute_difference_as_percent_of_the_mean_size": 1.5, "mean_absolute_difference_in_changes_between_members_as_percent_of_their_mean_size": 4.6}}}, {"quantity": "the lattice's mean linear strain over the dopants' density, in Å³", "methods_and_checks": ["r²SCAN in VASP 6.6.1 (our patched build): the stress of an ordered supercell, relaxed at the undoped lattice, over the host's stiffness. Against measured lattices, for 17 dopants in Si, Ge, diamond, GaAs, GaSb and two oxides, the median error in the strain over the dopants' density was 0.25 Å³, or 9%, with every sign right, which passed our check. In those oxides, Nb's in SrTiO₃ was 1% too large, and Sn's in In₂O₃ 37% too small. It has no layered host."], "members": [{"member": "1.39% of the N sites (4.5×10²⁰ cm⁻³)", "note": "In r²SCAN a band edge isn't well defined.", "r²SCAN": 6.04}, {"member": "2.78% of the N sites (8.9×10²⁰ cm⁻³)", "note": "In r²SCAN a band edge isn't well defined.", "r²SCAN": 6.05}, {"member": "6.25% of the N sites (2.0×10²¹ cm⁻³)", "note": "In r²SCAN a band edge isn't well defined.", "r²SCAN": 6.2}]}]}